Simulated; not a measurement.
{"title": "GaCl₃ leaving (*Cl)₂(*N)GaCl, on bare GaN(10-10) (after 3 Cl₂)", "sort": "desorption of a product", "process": "chemical etching, by neutral molecules or atoms in a vacuum, with no ions, light or solvent", "equation": "(*Cl)₂(*N)GaCl → the surface without it + GaCl₃(g)", "notation": "A star marks an atom that is bound to the rest of the solid, a dot a dangling bond, and (g) one molecule or atom in the gas.", "surface": "bare GaN(10-10). The surface had already been through *Ga + *N + Cl₂(g) → *Ga–Cl + *N–Cl. Then came *GaCl + *N + Cl₂(g) → *GaCl–Cl + *N–Cl. Then came *GaCl₂ + *N + Cl₂(g) → *GaCl₂–Cl + *N–Cl. Each earlier step gave the lowest such product that a search found, whatever its barrier. A freer search of one of those steps ended with another bond broken, and the search for this step didn't start from that form, whatever its energy.", "series": [{"series": "A surface atom desorbs with its end groups (the earlier steps: 3 × Cl₂ on one cation; what leaves with it: Cl₃)", "what_changes": "the surface and its site", "here": "bare GaN(10-10); Ga"}], "method": {"slab": "The slab was cut from the bulk crystal, with 4 bilayers and a bare, relaxed back. The lowest 2 are held. For this record DFT relaxed all but the 48 held atoms of the slab's 102 (Ga₄₈N₄₈Cl₆), in a periodic cell of 10.85 by 10.35 Å at 118° (0.99 nm²) that is 27.5 Å high. The cell's sides and the held atoms' places were set beforehand, with our DFT code, another plane-wave PAW code.", "dft": "Plane-wave PAW DFT in VASP 6.6.1, with a cutoff of 500 eV, the Γ point alone, Gaussian smearing of 0.01 eV and a dipole correction. Each gas is one molecule in a box, at the same cutoff. The PAW datasets are VASP's Cl_h, Ga_d and N_GW_new, whose projectors are applied in real space on slabs. Structures were converged on r²SCAN+rVV10's own forces, to 0.03 eV/Å unless a doubt says otherwise, by our optimiser, in which a learned potential only chooses the next point. Each energy is then a single point from a fresh start, with its total moment held at a whole number. Where a closed shell on a slab had orbitals that polarise easily, or a narrow gap, a start with opposed moments was tried too, and a triplet if that won, if the gap was narrow or, in r²SCAN+rVV10, if one atom had filled and empty levels close together. A molecule with a small gap was tried at other total moments. Other methods began from r²SCAN+rVV10's moments, and on a slab kept an open shell's total. The lowest state is given, and that search can miss a lower one. The values in HSE06-D3(BJ), rev-vdW-DF2 and RPBE are such single points on r²SCAN+rVV10's structures, and not those methods' own minima or saddles. RPBE has no dispersion term, so can put a state that dispersion binds, as it does a large adsorbed molecule, far too high. Short launches in RPBE start each run, seed its spins, and print the charges of r²SCAN+rVV10's orbitals, which they then hold still. Their energies and forces, of which VASP can warn, aren't used. HSE06's exact exchange is on VASP's coarser grid (PRECFOCK = Fast), which by an estimate puts about 1% of such cases off by 0.02 to 0.05 eV, or over 10% of a small value.", "search": "Paths were searched with the potential PET-MAD (PET-MAD-S 1.6, learned from r²SCAN without spin), with D3(BJ) added. From 1 choice of reacting atoms it relaxed 97 poses with the bonds half made, tried to climb from 3 of them to saddles, and drove the bonds from 10 other starts, and found 10 paths, repeats included. 3 of the lowest paths were then tried in DFT. The record gives the lowest, preferring those without side reactions. Each saddle has a negative curvature in DFT, and was followed down on both sides. A lower path, or another reaction altogether, may exist. Beside those counts, a second search from 22 new starts, with another learned potential, offered DFT one further path. The path that is given came from it. The lowest product was also sought by a second search, from new starts.", "zero_point_terms": "They are harmonic, from the vibrations of 16 atoms at and around the reacting bonds, with all the others held. DFT's are from central differences of 0.03 Å, which soften the turning of an X–H, so that a free H₂'s or HF's reads up to about 200i cm⁻¹. "}, "known_errors": ["This sort of step hasn't been checked against measurements. Where 17 saddles from the same search were set against experiments, mostly for small molecules on silicon and metals, r²SCAN+rVV10's energy from the gas was off by 0.38 eV on average (70% of their mean size), and too low in 16. These checks, and any counts of repeated searches, are from calculations in our DFT code, another code. The quickest 26 of 28 steps that were searched afresh in both codes had the same sort of outcome, though in one a search found only a part of the path. Their r²SCAN+rVV10 barriers and other energies differed by a mean 0.018 eV (under 2%), and by at most 0.05 eV but for two reaction energies (0.13 and 0.28 eV), whose searches probably found different products. The other 2 weren't compared.", "In a random 44 steps with a whole barrier, a harder search from another seed moved that by a mean 0.04 eV (3%), and lowered no highest saddle by over 0.05 eV, but in two it found only a barrier 0.3 or 0.5 eV (5 or 48%) higher. Of eight with a partial or stray path, it lowered one by 1.05 eV (75% of those barriers' mean). Of 11 with no barrier, it gave a saddle in one. ", "Energies are electronic ones, extrapolated to no smearing, with no zero-point, thermal or entropy terms and no spin–orbit coupling. They hold for this slab and coverage, and the slab's size wasn't varied for this case.", "A surface that earlier steps prepared may not be in its lowest form. "], "reacting_bonds": {"mechanism_searched": "The reacting Ga atom and its Cl₃ are drawn away from every atom that holds them. They may rest on others before they desorb.", "site_and_mechanism": "directly", "bonds_to_break": ["Ga85–N91", "Cl97–Ga87", "Cl99–Ga90"]}, "outcome": "One saddle was found on the path. The step's largest rise is from intermediate 1 to the products apart. The group first moves to another site (Ga85–N96 and Ga89–Cl101 formed), so the saddles are those of that move, and not of its leaving.", "values": [{"quantity": "barrier, for a move to another site"}, {"quantity": "reverse barrier, for a move to another site"}, {"quantity": "largest rise", "definition": "Each method's own largest rise from one state to a later one, between the reactants and the products, among the states that it calculated. In r²SCAN+rVV10 it's from intermediate 1 to the products apart.", "eV": {"r²SCAN+rVV10": 3.09, "HSE06-D3(BJ)": 3.24, "rev-vdW-DF2": 2.72, "RPBE": 1.41}, "agreement": "The slab's 3 methods with dispersion span 0.52 eV, or 17% of r²SCAN+rVV10's value.", "zero_point_term_to_add_eV": {"r²SCAN+rVV10": -0.04}}, {"quantity": "reaction energy"}, {"quantity": "reaction energy before anything leaves, for a move to another site"}, {"quantity": "desorption energy of what leaves", "definition": "The energy of the products apart less that of the path's end. It includes the surface's relaxation afterwards, and no barrier to it was searched for.", "eV": {"r²SCAN+rVV10": 3.06, "HSE06-D3(BJ)": 3.22, "rev-vdW-DF2": 2.7, "RPBE": 1.4}, "agreement": "The slab's 3 methods with dispersion agree on the sign, and span 0.52 eV, or 17% of r²SCAN+rVV10's value. RPBE, without dispersion, has the same sign as r²SCAN+rVV10.", "zero_point_term_to_add_eV": {"r²SCAN+rVV10": -0.04}}], "notes": ["Where two minima follow each other on the path, the saddle between them wasn't located. They can differ in conformation or in bonding.", "Cl99–Ga90 parted between intermediate 1 and the path's end, along a rough scan that rose by 0.05 eV at most and stayed below the highest saddle.", "A separate search over sites and conformers found no product of this equation alone that lies more than 0.05 eV below this path's."], "states": {"about": "All of these are r²SCAN+rVV10's, unless a key names another method. An atom's number is its place in the cell, and a bonded neighbour is any atom within about 1.3 times the sum of the covalent radii, which at a saddle can be a mere contact. Energies count from the surface before the step, with any arriving gas far away. An imaginary wavenumber is from DFT's curvature along a direction that the optimiser's model gave, so its size is roughly a lower limit. A slab's gap and edges are those of the whole thin slab at its k-points, surface states and underside included, so they aren't the material's own. Where a molecule has no bound empty level, its LUMO is a state of its box. The dipole is the whole cell's, and is positive where its positive end is on top. Bader's charges are from VASP's smooth valence density, in basins that critic2 found, and in tests lay up to 0.23 e from those of our DFT code (about 6% of Si's, and 10% of H's). ", "in_order": [{"state": "the surface before the step", "is": "a minimum", "energy_eV": 0.0, "lengths_Å": {"Ga85–N91": 2.01, "Cl97–Ga87": 2.35, "Cl99–Ga90": 2.58}, "bonded_neighbours_Å": {"Ga85": "N91 2.01, Cl101 2.17, Cl99 2.24, Cl97 2.35", "Ga87": "N81 1.84, N83 1.93, N93 1.99, Cl97 2.35", "Ga90": "N79 1.85, N96 1.85, N84 1.98, Cl99 2.58", "N91": "Cl98 1.83, Ga85 2.01, Ga76 2.06, Ga74 2.14", "Cl97": "Ga87 2.35, Ga85 2.35", "Cl99": "Ga85 2.24, Ga90 2.58"}, "bader_charges_e": {"Ga85": 1.63, "Ga87": 1.6, "Ga90": 1.57, "N91": -1.03, "Cl97": -0.55, "Cl99": -0.56}, "gap_eV": {"r²SCAN+rVV10": 1.36, "HSE06-D3(BJ)": 2.33}, "band_edges_from_the_vacuum_eV": {"r²SCAN+rVV10": {"highest_filled": -6.01, "lowest_empty": -4.65}, "HSE06-D3(BJ)": {"highest_filled": -6.49, "lowest_empty": -4.17}}, "dipole_e_Å": -0.29}, {"state": "the path's start", "is": "a minimum", "energy_eV": 0.0, "lengths_Å": {"Ga85–N91": 2.01, "Cl97–Ga87": 2.35, "Cl99–Ga90": 2.57}}, {"state": "the saddle", "is": "a saddle", "energy_eV": 0.79, "lengths_Å": {"Ga85–N91": 2.2, "Cl97–Ga87": 4.17, "Cl99–Ga90": 2.31}, "bonded_neighbours_Å": {"Ga85": "Cl101 2.17, Cl97 2.18, Cl99 2.34, N91 2.20", "Ga87": "N81 1.80, N83 1.88, N93 1.95", "Ga90": "N79 1.85, N96 1.88, N84 1.95, Cl99 2.31", "N91": "Cl98 1.82, Ga74 2.04, Ga76 2.04, Ga85 2.20", "Cl97": "Ga85 2.18", "Cl99": "Ga90 2.31, Ga85 2.34"}, "bader_charges_e": {"Ga85": 1.62, "Ga87": 1.54, "Ga90": 1.58, "N91": -1.01, "Cl97": -0.58, "Cl99": -0.56}, "gap_eV": {"r²SCAN+rVV10": 1.58, "HSE06-D3(BJ)": 2.49}, "dipole_e_Å": -0.53}, {"state": "intermediate 1", "is": "a minimum", "energy_eV": -1.03, "lengths_Å": {"Ga85–N91": 3.57, "Cl97–Ga87": 6.69, "Cl99–Ga90": 2.42}, "bonded_neighbours_Å": {"Ga85": "N96 1.89, Cl97 2.14, Cl101 2.32, Cl99 2.37", "Ga87": "N81 1.80, N83 1.88, N93 1.94", "Ga90": "N79 1.83, N84 1.93, N96 1.96, Cl99 2.42", "N91": "Cl98 1.79, Ga76 1.93, Ga74 1.95", "Cl97": "Ga85 2.14", "Cl99": "Ga85 2.37, Ga90 2.42"}, "bader_charges_e": {"Ga85": 1.6, "Ga87": 1.53, "Ga90": 1.59, "N91": -0.97, "Cl97": -0.54, "Cl99": -0.6}, "gap_eV": {"r²SCAN+rVV10": 1.65, "HSE06-D3(BJ)": 2.57}, "dipole_e_Å": -0.22, "other_bonds_since_the_reactants": "Ga85–N96 and Ga89–Cl101 formed"}, {"state": "the path's end", "is": "a minimum", "energy_eV": -1.0, "lengths_Å": {"Ga85–N91": 3.76, "Cl97–Ga87": 6.39, "Cl99–Ga90": 3.08}, "bonded_neighbours_Å": {"Ga85": "N96 1.90, Cl97 2.14, Cl99 2.26, Cl101 2.30", "Ga87": "N81 1.80, N83 1.88, N93 1.94", "Ga90": "N79 1.81, N84 1.90, N96 1.91", "N91": "Cl98 1.79, Ga76 1.93, Ga74 1.94", "Cl97": "Ga85 2.14", "Cl99": "Ga85 2.26"}, "bader_charges_e": {"Ga85": 1.61, "Ga87": 1.54, "Ga90": 1.54, "N91": -0.96, "Cl97": -0.56, "Cl99": -0.61}, "gap_eV": {"r²SCAN+rVV10": 1.71, "HSE06-D3(BJ)": 2.64}, "dipole_e_Å": -0.32, "other_bonds_since_the_reactants": "Ga85–N96 and Ga89–Cl101 formed"}, {"state": "the surface after the step", "is": "a minimum", "bonded_neighbours_Å": {"Ga87": "N81 1.80, N83 1.88, N93 1.95", "Ga90": "N79 1.82, N96 1.83, N84 1.95", "N91": "Cl98 1.79, Ga76 1.92, Ga74 1.95"}, "bader_charges_e": {"Ga87": 1.53, "Ga90": 1.5, "N91": -0.96}, "gap_eV": {"r²SCAN+rVV10": 1.59, "HSE06-D3(BJ)": 2.52}, "band_edges_from_the_vacuum_eV": {"r²SCAN+rVV10": {"highest_filled": -5.4, "lowest_empty": -3.82}, "HSE06-D3(BJ)": {"highest_filled": -5.87, "lowest_empty": -3.35}}, "dipole_e_Å": 0.05}, {"state": "the leaving gas", "is": "a molecule of GaCl₃", "bonded_neighbours_Å": {"Ga85": "Cl99 2.10, Cl101 2.10, Cl97 2.10", "Cl97": "Ga85 2.10", "Cl99": "Ga85 2.10"}, "bader_charges_e": {"Ga85": 1.57, "Cl97": -0.52, "Cl99": -0.52}, "homo_lumo_gap_eV": {"r²SCAN+rVV10": 5.63, "HSE06-D3(BJ)": 6.59}}]}, "structures": {"about": "Positions in Å of the reacting groups and the atoms that hold them, with the vacuum along +z. The minima and saddles are r²SCAN+rVV10's. The slab is periodic in its plane, so two bonded atoms may be printed a cell apart.", "the path's start": "Ga74 -5.00 9.00 14.29; Ga76 -2.14 10.58 14.25; N79 -3.43 6.27 14.17; N81 -0.62 7.82 14.19; N83 2.16 9.28 14.32; N84 -6.17 4.76 14.29; Ga85 -2.62 8.28 16.95; Ga87 0.41 9.04 15.10; Ga89 3.21 10.75 14.88; Ga90 -5.07 6.22 15.03; N91 -3.34 9.52 15.54; N93 -0.43 10.84 15.14; N96 -6.05 7.78 15.20; Cl97 -0.28 8.26 17.20; Cl98 -4.11 10.74 16.66; Cl99 -3.74 6.36 17.23; Cl101 -2.90 9.08 18.95", "the saddle": "Ga74 -5.03 9.08 14.24; Ga76 -2.21 10.52 14.31; N79 -3.44 6.27 14.20; N81 -0.59 7.80 14.23; N83 2.23 9.29 14.30; N84 -6.21 4.72 14.24; Ga85 -4.12 8.08 17.05; Ga87 0.46 9.09 14.92; Ga89 3.21 10.79 14.89; Ga90 -5.09 6.12 15.01; N91 -3.53 9.56 15.53; N93 -0.44 10.80 15.14; N96 -5.96 7.78 15.17; Cl97 -2.17 8.17 18.02; Cl98 -3.99 10.91 16.67; Cl99 -4.54 5.78 17.22; Cl101 -5.72 8.85 18.30", "the path's end": "Ga74 -4.92 9.09 14.30; Ga76 -2.18 10.61 14.26; N79 -3.42 6.23 14.22; N81 -0.62 7.79 14.22; N83 2.23 9.31 14.22; N84 -6.23 4.72 14.23; Ga85 -6.22 7.81 17.07; Ga87 0.47 9.07 14.86; Ga89 3.21 10.72 15.07; Ga90 -5.10 6.10 14.89; N91 -3.36 9.55 15.36; N93 -0.40 10.79 15.09; N96 -6.01 7.75 15.18; Cl97 -4.68 8.09 18.52; Cl98 -3.97 10.65 16.63; Cl99 -6.74 5.65 17.45; Cl101 -7.63 9.62 17.30"}, "run_times": ["search for the lowest product with the learned potential PET-MAD and D3(BJ), 6 runs (98 to 102 atoms): 138 to 378 s each on 16 vCPUs (AMD EPYC).", "r²SCAN+rVV10 relaxation in VASP, with the learned potential PET-MAD choosing the steps, 2 runs (96 to 98 atoms): 570 to 756 s each on 16 vCPUs (AMD EPYC).", "r²SCAN+rVV10 single point in VASP, after a rough start in RPBE, 17 runs (96 to 102 atoms): 216 to 458 s each on 32 vCPUs (AMD EPYC, Intel Xeon).", "r²SCAN+rVV10 relaxation of a molecule in VASP, with the learned potential PET-MAD choosing the steps, 3 runs (2 to 4 atoms): 92 to 271 s each on 8 vCPUs (AMD EPYC).", "r²SCAN+rVV10 single point of a molecule in VASP, after a rough start in RPBE, 3 runs (2 to 4 atoms): 130 to 227 s each on 8 vCPUs (AMD EPYC).", "r²SCAN+rVV10 relaxation in VASP, with the learned potential PET-MAD choosing the steps, 11 runs (98 to 102 atoms): 357 to 2,229 s each on 32 vCPUs (AMD EPYC, Intel Xeon).", "relaxations with the learned potential PET-MAD and D3(BJ) (102 atoms): 161 s on 8 vCPUs (AMD EPYC).", "search for the step's paths with the learned potential PET-MAD and D3(BJ) (102 atoms): 1,383 s on 16 vCPUs (AMD EPYC).", "starts for a second search with the learned potential PET-MAD and D3(BJ) (102 atoms): 137 s on 8 vCPUs (AMD EPYC).", "searches for saddles and their ends with a learned potential, and not DFT (102 atoms): 21 s on one shared H100.", "single points on a second search's paths with the learned potential PET-MAD and D3(BJ) (102 atoms): 58 s on 4 vCPUs (AMD EPYC).", "r²SCAN+rVV10 search for saddles and their ends in VASP, with the learned potential PET-MAD choosing the steps (102 atoms): 9,291 s on 32 vCPUs (AMD EPYC).", "first guesses at the step's saddles with the learned potential PET-MAD and D3(BJ) (102 atoms): 128 s on 16 vCPUs (Intel Xeon).", "relaxations with a learned potential, and not DFT (98 atoms): 5 s on one shared H100.", "checks of the proposed structures with the learned potential PET-MAD and D3(BJ) (102 atoms): 39 s on 8 vCPUs (Intel Xeon).", "rev-vdW-DF2 single point of a molecule in VASP, after a rough start in RPBE (4 atoms): 70 s on 8 vCPUs (Intel Xeon).", "RPBE single point of a molecule in VASP, after a rough start in RPBE (4 atoms): 34 s on 8 vCPUs (Intel Xeon).", "HSE06-D3(BJ) single point of a molecule in VASP, after a rough start in RPBE (4 atoms): 43 s on 8 vCPUs (AMD EPYC).", "rev-vdW-DF2 single point in VASP, after a rough start in RPBE, 5 runs (98 to 102 atoms): 334 to 520 s each on 16 vCPUs (AMD EPYC, Intel Xeon).", "RPBE single point in VASP, after a rough start in RPBE, 5 runs (98 to 102 atoms): 196 to 488 s each on 16 vCPUs (AMD EPYC, Intel Xeon).", "HSE06-D3(BJ) single point in VASP, after a rough start in RPBE, 5 runs (98 to 102 atoms): 495 to 925 s each on 32 vCPUs (AMD EPYC).", "r²SCAN+rVV10 force constants by finite differences in VASP, 5 runs (98 to 102 atoms): 7,346 to 14,116 s each on 32 vCPUs (AMD EPYC, Intel Xeon).", "r²SCAN+rVV10 force constants by finite differences in VASP (4 atoms): 1,217 s on 8 vCPUs (Intel Xeon)."]}